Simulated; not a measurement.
{"formula": "Cu6OF11", "space_group": "P1", "property": "orbital make-up of the electronic states", "method": {"name": "r²SCAN, with Löwdin's projections of the states", "program": "our DFT code", "known_error": "In our tests on 61 crystals, our DFT code and VASP agreed within 0.05 eV on a centre and 1 point on a share nine times in ten, but another choice of orbitals often changes a share by 10 to 60% of itself, and typically moves a centre by 0.1 eV, or by 0.3 for an early metal's d and 0.7 for a metal's p."}, "notes": ["Our DFT code projects the states on free atoms' orbitals, made orthogonal by Löwdin's method, and our own script averages over energy, so counts and shares are approximate.", "A shell's centre is the mean energy of the middle 80% of its filled states, over all its element's atoms, and its marks are the means around their 10% and 90% points. Its count includes its share of the bonds, so a formally empty shell has one too.", "What a shell has below the lowest energy that is counted, as in the 2s bands of N, O and F, is left out, so its count can be short.", "Energies are from the valence-band top, and states are counted down to −12 eV. A shell may have gaps between its marks, so its centre is a mean and needn't be a level. Weight in a distant band can pull a mark far out, and the centre too.", "The shares of the highest filled and the lowest empty state are means over any states that are degenerate with them. Those within 0.3 eV can differ, since a flatter band nearby can outweigh that state.", "The rest of the states lies in shells that aren't named, such as most elements' outer s, or in no orbital, as between the atoms. Most metals' empty p shells aren't projected on, so their neighbours' counts and shares take in part of that weight.", "The remaining notes are on the crystal's structure and ground state.", "r²SCAN can choose the wrong magnetic order, or give one to a crystal that really has none."], "caution": "The crystal's structure or ground state is in some doubt; see the notes after the results.", "values": {"filled_shells": {"Cu 3d": {"electrons_per_atom": 9.1, "centre_eV": -2.23, "lower_mark_eV": -5.3, "upper_mark_eV": -0.7}, "O 2p": {"electrons_per_atom": 5.0, "centre_eV": -2.53, "lower_mark_eV": -5.7, "upper_mark_eV": -0.2}, "F 2p": {"electrons_per_atom": 5.7, "centre_eV": -4.47, "lower_mark_eV": -6.4, "upper_mark_eV": -1.9}}, "shares_within_0.3_eV_of_the_valence_band_top_percent": {"Cu 3d": 65, "F 2p": 18, "O 2p": 14, "the rest": 3}, "shares_within_0.3_eV_of_the_conduction_band_bottom_percent": {"Cu 3d": 51, "O 2p": 30, "F 2p": 15, "the rest": 4}, "shares_of_the_highest_filled_state_percent": {"Cu 3d": 72, "F 2p": 25, "O 2p": 1, "the rest": 3}, "shares_of_the_lowest_empty_state_percent": {"Cu 3d": 49, "O 2p": 33, "F 2p": 15, "the rest": 4}, "other_spins_edge_below_the_valence_band_top_eV": 0.06, "other_spins_edge_above_the_conduction_band_bottom_eV": 0.69, "top_and_bottom_have_opposite_spins": false}, "structure": {"cell": {"a": 3.218, "b": 6.539, "c": 10.141, "alpha": 71.06, "beta": 84.96, "gamma": 84.87}, "sites": [["Cu", "1a", 0, 0, 0], ["Cu", "1a", 0.02, 0.3378, 0.329], ["Cu", "1a", 0.0201, 0.6614, 0.6825], ["Cu", "1a", 0.4889, 0.5051, 0.9881], ["Cu", "1a", 0.5131, 0.1687, 0.6657], ["Cu", "1a", 0.5297, 0.8339, 0.3385], ["O", "1a", 0.5074, 0.6123, 0.7985], ["F", "1a", 0.0341, 0.7054, 0.0031], ["F", "1a", 0.0576, 0.3751, 0.6683], ["F", "1a", 0.0697, 0.039, 0.3405], ["F", "1a", 0.4604, 0.0615, 0.864], ["F", "1a", 0.4696, 0.3986, 0.1882], ["F", "1a", 0.5162, 0.7308, 0.5372], ["F", "1a", 0.5484, 0.9385, 0.1396], ["F", "1a", 0.5635, 0.2774, 0.4672], ["F", "1a", 0.9469, 0.2978, 0.9908], ["F", "1a", 0.9736, 0.9658, 0.6632], ["F", "1a", 0.9863, 0.6307, 0.3294]], "relaxed_in": "r²SCAN", "starting_structure": "a calculated one from the Materials Project"}, "ground_state": {"method": "r²SCAN", "program": "our DFT code", "energy_above_hull_meV_per_atom": 40, "magnetic_order": "ferrimagnetic", "kind_of_order_is_decided_in_this_method": false}, "notes_on_the_results": {"notes": ["The remaining notes are on the crystal's structure and ground state.", "The magnetic order is undecided, since the lowest states are too close to rank with confidence.", "Without a U, the gap in r²SCAN of a compound with moments on an open d shell can be several times too narrow."]}, "run_times": {"this_property": ["Our DFT code, r²SCAN single point with density of states (18 atoms, 135 k-points, 918-point k-mesh for the density of states, spin-polarised): 4.6 min on 16 vCPUs (AMD EPYC)."]}}